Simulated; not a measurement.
{"series": "the core lines of amorphous HfO₂ on amorphous SiO₂ and of stacks of the same bonding, by the share of Zr among Hf and Zr", "what_changes": "the share of Zr among Hf and Zr", "about": "These values are gathered from the members' own records, and the series may have further members that aren't given here. A pair of members is compared in the methods that have both. The methods disagree on it if two put it in opposite orders, each by more than any stated margin, and it's otherwise too close to tell if one is within that margin. Signs are counted likewise. A percentage is null where the mean size is within the margin. Agreement between methods doesn't show that they're right.", "quantities": [{"quantity": "the mean Hf 4f binding energy from the valence edge of the first layer, less that of gaseous HfF₄ from the vacuum, in eV, in layer 1", "methods_and_checks": [{"for": ["0% (amorphous HfO₂, in a stack of amorphous HfO₂ on amorphous SiO₂)"], "about": "XPS binding energies by ΔSCF in VASP 6.6.1, with plane waves to 420 eV and PAW potentials, in the screened hybrid HSE06, the meta-GGA r²SCAN and the GGA PBEsol, each self-consistent. A binding energy is the total energy with one core electron taken from one atom, less the ground state's, with the atoms held. The valence electrons relax about the hole. The hole is spherical and has no spin, and the other core electrons are frozen, so there are no multiplets, spin–orbit splittings, satellites or widths. The structures were relaxed beforehand in our DFT code's HSE06. The runs have the one k-point (¼, ¼, ¼). The electron leaves the cell, and the hole's periodic images are removed by this study's own solution of Komsa and Pasquarello's model, with the layers' calculated optical permittivities. That leaves a lone hole at its nearest interface, with the thick layer on each side going on for ever, and with any layer of under 8.5 Å between them as it is. No layer has free carriers. Each binding energy is calculated as a difference from the same line in a gas. A shift uses no measured value. The valence edge of amorphous HfO₂ is its bulk's, at the layer's middle in the clean stack, in each functional's own bands, and a crystal's includes spin–orbit coupling. Its distance from this cell's last filled level is our DFT code's, with r²SCAN's for PBEsol. A measurement from the Fermi level is higher by that level's height over the edge. Against measurements, this study's HSE06 values (r²SCAN's at metals) were off on average by 0.32 eV (28.4%) in 55 shifts of atoms at interfaces or defects (with the right sign in 50 of the 51 of 0.3 eV or more), 0.33 eV (12.1%) in 16 shifts between layers (with the right sign in 16 of the 16 of 0.3 eV or more) and 0.42 eV (42% of a typical shift of 1 eV) in 38 lines counted from another element's or from a metal's Fermi level. Our marks are 25% with nine right signs in ten for each of the first two groups, and 0.5 eV for the third. By those, the first misses. Without GeO₂'s values, whose miss led us to change Ge's PAW file, the first group was 0.29 eV (26.6%) off, and the first misses. 49 more measured values have no calculated one. A measured peak's assignment to a bonding is itself often inferred, and some were measured on another shell, as Ga's and Ge's 3d. As a test of the frozen core, HSE06's shifts between gas molecules were set against all-electron ΔSCF in PySCF: Hf 4f was, on average over 3 shifts, 0.29 eV (21%) too large. Each value is a layer's mean, in one small model, and atoms of one bonding differ by a few tenths of an eV in a glass. The core is frozen but for the hole."}, {"for": ["50% (amorphous Hf₀.₅Zr₀.₅O₂, in a stack of amorphous Hf₀.₅Zr₀.₅O₂ on amorphous SiO₂)"], "about": "XPS binding energies by ΔSCF in VASP 6.6.1, with plane waves to 420 eV and PAW potentials, in the screened hybrid HSE06, the meta-GGA r²SCAN and the GGA PBEsol, each self-consistent. A binding energy is the total energy with one core electron taken from one atom, less the ground state's, with the atoms held. The valence electrons relax about the hole. The hole is spherical and has no spin, and the other core electrons are frozen, so there are no multiplets, spin–orbit splittings, satellites or widths. The structures were relaxed beforehand in our DFT code's HSE06. The runs have the one k-point (¼, ¼, ¼). The electron leaves the cell, and the hole's periodic images are removed by this study's own solution of Komsa and Pasquarello's model, with the layers' calculated optical permittivities. That leaves a lone hole at its nearest interface, with the thick layer on each side going on for ever, and with any layer of under 8.5 Å between them as it is. No layer has free carriers. Each binding energy is calculated as a difference from the same line in a gas. A shift uses no measured value. The valence edge of amorphous Hf₀.₅Zr₀.₅O₂ is its bulk's, at the layer's middle in the clean stack, in each functional's own bands, and a crystal's includes spin–orbit coupling. Its distance from this cell's last filled level is our DFT code's, with r²SCAN's for PBEsol. A measurement from the Fermi level is higher by that level's height over the edge. Against measurements, this study's HSE06 values (r²SCAN's at metals) were off on average by 0.32 eV (28.4%) in 55 shifts of atoms at interfaces or defects (with the right sign in 50 of the 51 of 0.3 eV or more), 0.33 eV (12.1%) in 16 shifts between layers (with the right sign in 16 of the 16 of 0.3 eV or more) and 0.42 eV (42% of a typical shift of 1 eV) in 38 lines counted from another element's or from a metal's Fermi level. Our marks are 25% with nine right signs in ten for each of the first two groups, and 0.5 eV for the third. By those, the first misses. Without GeO₂'s values, whose miss led us to change Ge's PAW file, the first group was 0.29 eV (26.6%) off, and the first misses. 49 more measured values have no calculated one. A measured peak's assignment to a bonding is itself often inferred, and some were measured on another shell, as Ga's and Ge's 3d. As a test of the frozen core, HSE06's shifts between gas molecules were set against all-electron ΔSCF in PySCF: Hf 4f was, on average over 3 shifts, 0.29 eV (21%) too large. Each value is a layer's mean, in one small model, and atoms of one bonding differ by a few tenths of an eV in a glass. The core is frozen but for the hole."}], "members": [{"member": "0% (amorphous HfO₂, in a stack of amorphous HfO₂ on amorphous SiO₂)", "note": "In our DFT code's HSE06 its barrier for holes from amorphous HfO₂ into amorphous SiO₂, as a mean over its interfaces, is 0.37 eV (36%) under the median of 2 laboratories' measurements.", "HSE06": -11.5, "r²SCAN": -10.71, "PBEsol": -10.43}, {"member": "50% (amorphous Hf₀.₅Zr₀.₅O₂, in a stack of amorphous Hf₀.₅Zr₀.₅O₂ on amorphous SiO₂)", "HSE06": -11.49, "r²SCAN": -10.7, "PBEsol": -10.43}], "agreement": {"margin": 0.1, "all methods": {"on_each_member's_sign": {"agree": 2, "disagree": 0}, "on_each_pair's_order": {"agree": 0, "disagree": 0, "too_close_to_tell": 1}}, "r²SCAN against HSE06": {"on_each_member's_sign": {"agree": 2, "disagree": 0}, "on_each_pair's_order": {"agree": 0, "disagree": 0, "too_close_to_tell": 1}, "mean_difference": 0.79, "mean_absolute_difference_as_percent_of_the_mean_size": 6.9, "mean_absolute_difference_in_changes_between_members_as_percent_of_their_mean_size": null}, "PBEsol against HSE06": {"on_each_member's_sign": {"agree": 2, "disagree": 0}, "on_each_pair's_order": {"agree": 0, "disagree": 0, "too_close_to_tell": 1}, "mean_difference": 1.07, "mean_absolute_difference_as_percent_of_the_mean_size": 9.3, "mean_absolute_difference_in_changes_between_members_as_percent_of_their_mean_size": null}}}, {"quantity": "the mean O 1s binding energy from the valence edge of the first layer, in eV, in layer 1", "methods_and_checks": [{"for": ["0% (amorphous HfO₂, in a stack of amorphous HfO₂ on amorphous SiO₂)"], "about": "XPS binding energies by ΔSCF in VASP 6.6.1, with plane waves to 420 eV and PAW potentials, in the screened hybrid HSE06, the meta-GGA r²SCAN and the GGA PBEsol, each self-consistent. A binding energy is the total energy with one core electron taken from one atom, less the ground state's, with the atoms held. The valence electrons relax about the hole. The hole is spherical and has no spin, and the other core electrons are frozen, so there are no multiplets, spin–orbit splittings, satellites or widths. The structures were relaxed beforehand in our DFT code's HSE06. The runs have the one k-point (¼, ¼, ¼). The electron leaves the cell, and the hole's periodic images are removed by this study's own solution of Komsa and Pasquarello's model, with the layers' calculated optical permittivities. That leaves a lone hole at its nearest interface, with the thick layer on each side going on for ever, and with any layer of under 8.5 Å between them as it is. No layer has free carriers. Each binding energy is calculated as a difference from the same line in a gas, and put on an absolute scale by the measured O 1s at 539.9 eV in H₂O (as given in Huang, J. Chem. Theory Comput., 20, 7990, 2024). A shift uses no measured value. The valence edge of amorphous HfO₂ is its bulk's, at the layer's middle in the clean stack, in each functional's own bands, and a crystal's includes spin–orbit coupling. Its distance from this cell's last filled level is our DFT code's, with r²SCAN's for PBEsol. A measurement from the Fermi level is higher by that level's height over the edge. Against measurements, this study's HSE06 values (r²SCAN's at metals) were off on average by 0.32 eV (28.4%) in 55 shifts of atoms at interfaces or defects (with the right sign in 50 of the 51 of 0.3 eV or more), 0.33 eV (12.1%) in 16 shifts between layers (with the right sign in 16 of the 16 of 0.3 eV or more) and 0.42 eV (42% of a typical shift of 1 eV) in 38 lines counted from another element's or from a metal's Fermi level. Our marks are 25% with nine right signs in ten for each of the first two groups, and 0.5 eV for the third. By those, the first misses. Without GeO₂'s values, whose miss led us to change Ge's PAW file, the first group was 0.29 eV (26.6%) off, and the first misses. 49 more measured values have no calculated one. A measured peak's assignment to a bonding is itself often inferred, and some were measured on another shell, as Ga's and Ge's 3d. Of the shifts in the first two groups, O's 12 were 0.50 eV (32.1%) off. As a test of the frozen core, HSE06's shifts between gas molecules were set against all-electron ΔSCF in PySCF: O 1s was, on average over 15 shifts, 0.02 eV (1%) off. Each value is a layer's mean, in one small model, and atoms of one bonding differ by a few tenths of an eV in a glass. The core is frozen but for the hole."}, {"for": ["50% (amorphous Hf₀.₅Zr₀.₅O₂, in a stack of amorphous Hf₀.₅Zr₀.₅O₂ on amorphous SiO₂)"], "about": "XPS binding energies by ΔSCF in VASP 6.6.1, with plane waves to 420 eV and PAW potentials, in the screened hybrid HSE06, the meta-GGA r²SCAN and the GGA PBEsol, each self-consistent. A binding energy is the total energy with one core electron taken from one atom, less the ground state's, with the atoms held. The valence electrons relax about the hole. The hole is spherical and has no spin, and the other core electrons are frozen, so there are no multiplets, spin–orbit splittings, satellites or widths. The structures were relaxed beforehand in our DFT code's HSE06. The runs have the one k-point (¼, ¼, ¼). The electron leaves the cell, and the hole's periodic images are removed by this study's own solution of Komsa and Pasquarello's model, with the layers' calculated optical permittivities. That leaves a lone hole at its nearest interface, with the thick layer on each side going on for ever, and with any layer of under 8.5 Å between them as it is. No layer has free carriers. Each binding energy is calculated as a difference from the same line in a gas, and put on an absolute scale by the measured O 1s at 539.9 eV in H₂O (as given in Huang, J. Chem. Theory Comput., 20, 7990, 2024). A shift uses no measured value. The valence edge of amorphous Hf₀.₅Zr₀.₅O₂ is its bulk's, at the layer's middle in the clean stack, in each functional's own bands, and a crystal's includes spin–orbit coupling. Its distance from this cell's last filled level is our DFT code's, with r²SCAN's for PBEsol. A measurement from the Fermi level is higher by that level's height over the edge. Against measurements, this study's HSE06 values (r²SCAN's at metals) were off on average by 0.32 eV (28.4%) in 55 shifts of atoms at interfaces or defects (with the right sign in 50 of the 51 of 0.3 eV or more), 0.33 eV (12.1%) in 16 shifts between layers (with the right sign in 16 of the 16 of 0.3 eV or more) and 0.42 eV (42% of a typical shift of 1 eV) in 38 lines counted from another element's or from a metal's Fermi level. Our marks are 25% with nine right signs in ten for each of the first two groups, and 0.5 eV for the third. By those, the first misses. Without GeO₂'s values, whose miss led us to change Ge's PAW file, the first group was 0.29 eV (26.6%) off, and the first misses. 49 more measured values have no calculated one. A measured peak's assignment to a bonding is itself often inferred, and some were measured on another shell, as Ga's and Ge's 3d. Of the shifts in the first two groups, O's 12 were 0.50 eV (32.1%) off. As a test of the frozen core, HSE06's shifts between gas molecules were set against all-electron ΔSCF in PySCF: O 1s was, on average over 15 shifts, 0.02 eV (1%) off. Each value is a layer's mean, in one small model, and atoms of one bonding differ by a few tenths of an eV in a glass. The core is frozen but for the hole."}, {"for": ["100% (amorphous ZrO₂, in a stack of amorphous ZrO₂ on amorphous SiO₂)"], "about": "XPS binding energies by ΔSCF in VASP 6.6.1, with plane waves to 420 eV and PAW potentials, in the screened hybrid HSE06, the meta-GGA r²SCAN and the GGA PBEsol, each self-consistent. A binding energy is the total energy with one core electron taken from one atom, less the ground state's, with the atoms held. The valence electrons relax about the hole. The hole is spherical and has no spin, and the other core electrons are frozen, so there are no multiplets, spin–orbit splittings, satellites or widths. The structures were relaxed beforehand in our DFT code's HSE06. The runs have the one k-point (¼, ¼, ¼). The electron leaves the cell, and the hole's periodic images are removed by this study's own solution of Komsa and Pasquarello's model, with the layers' calculated optical permittivities. That leaves a lone hole at its nearest interface, with the thick layer on each side going on for ever, and with any layer of under 8.5 Å between them as it is. No layer has free carriers. Each binding energy is calculated as a difference from the same line in a gas, and put on an absolute scale by the measured O 1s at 539.9 eV in H₂O (as given in Huang, J. Chem. Theory Comput., 20, 7990, 2024). A shift uses no measured value. The valence edge of amorphous ZrO₂ is its bulk's, at the layer's middle in the clean stack, in each functional's own bands, and a crystal's includes spin–orbit coupling. Its distance from this cell's last filled level is our DFT code's, with r²SCAN's for PBEsol. A measurement from the Fermi level is higher by that level's height over the edge. Against measurements, this study's HSE06 values (r²SCAN's at metals) were off on average by 0.32 eV (28.4%) in 55 shifts of atoms at interfaces or defects (with the right sign in 50 of the 51 of 0.3 eV or more), 0.33 eV (12.1%) in 16 shifts between layers (with the right sign in 16 of the 16 of 0.3 eV or more) and 0.42 eV (42% of a typical shift of 1 eV) in 38 lines counted from another element's or from a metal's Fermi level. Our marks are 25% with nine right signs in ten for each of the first two groups, and 0.5 eV for the third. By those, the first misses. Without GeO₂'s values, whose miss led us to change Ge's PAW file, the first group was 0.29 eV (26.6%) off, and the first misses. 49 more measured values have no calculated one. A measured peak's assignment to a bonding is itself often inferred, and some were measured on another shell, as Ga's and Ge's 3d. Of the shifts in the first two groups, O's 12 were 0.50 eV (32.1%) off. As a test of the frozen core, HSE06's shifts between gas molecules were set against all-electron ΔSCF in PySCF: O 1s was, on average over 15 shifts, 0.02 eV (1%) off. Each value is a layer's mean, in one small model, and atoms of one bonding differ by a few tenths of an eV in a glass. The core is frozen but for the hole."}], "members": [{"member": "0% (amorphous HfO₂, in a stack of amorphous HfO₂ on amorphous SiO₂)", "note": "In our DFT code's HSE06 its barrier for holes from amorphous HfO₂ into amorphous SiO₂, as a mean over its interfaces, is 0.37 eV (36%) under the median of 2 laboratories' measurements.", "HSE06": 527.54, "r²SCAN": 528.27, "PBEsol": 528.68}, {"member": "50% (amorphous Hf₀.₅Zr₀.₅O₂, in a stack of amorphous Hf₀.₅Zr₀.₅O₂ on amorphous SiO₂)", "HSE06": 527.39, "r²SCAN": 528.1, "PBEsol": 528.52}, {"member": "100% (amorphous ZrO₂, in a stack of amorphous ZrO₂ on amorphous SiO₂)", "HSE06": 527.33, "r²SCAN": 528.03, "PBEsol": 528.45}], "agreement": {"margin": 0.1, "all methods": {"on_each_member's_sign": {"agree": 3, "disagree": 0}, "on_each_pair's_order": {"agree": 2, "disagree": 0, "too_close_to_tell": 1}}, "r²SCAN against HSE06": {"on_each_member's_sign": {"agree": 3, "disagree": 0}, "on_each_pair's_order": {"agree": 2, "disagree": 0, "too_close_to_tell": 1}, "mean_difference": 0.713, "mean_absolute_difference_as_percent_of_the_mean_size": 0.1, "mean_absolute_difference_in_changes_between_members_as_percent_of_their_mean_size": 14.3}, "PBEsol against HSE06": {"on_each_member's_sign": {"agree": 3, "disagree": 0}, "on_each_pair's_order": {"agree": 2, "disagree": 0, "too_close_to_tell": 1}, "mean_difference": 1.13, "mean_absolute_difference_as_percent_of_the_mean_size": 0.2, "mean_absolute_difference_in_changes_between_members_as_percent_of_their_mean_size": 9.5}}}, {"quantity": "the mean O 1s binding energy from the valence edge of the first layer, in eV, in layer 2", "methods_and_checks": [{"for": ["0% (amorphous SiO₂, in a stack of amorphous HfO₂ on amorphous SiO₂)"], "about": "XPS binding energies by ΔSCF in VASP 6.6.1, with plane waves to 420 eV and PAW potentials, in the screened hybrid HSE06, the meta-GGA r²SCAN and the GGA PBEsol, each self-consistent. A binding energy is the total energy with one core electron taken from one atom, less the ground state's, with the atoms held. The valence electrons relax about the hole. The hole is spherical and has no spin, and the other core electrons are frozen, so there are no multiplets, spin–orbit splittings, satellites or widths. The structures were relaxed beforehand in our DFT code's HSE06. The runs have the one k-point (¼, ¼, ¼). The electron leaves the cell, and the hole's periodic images are removed by this study's own solution of Komsa and Pasquarello's model, with the layers' calculated optical permittivities. That leaves a lone hole at its nearest interface, with the thick layer on each side going on for ever, and with any layer of under 8.5 Å between them as it is. No layer has free carriers. Each binding energy is calculated as a difference from the same line in a gas, and put on an absolute scale by the measured O 1s at 539.9 eV in H₂O (as given in Huang, J. Chem. Theory Comput., 20, 7990, 2024). A shift uses no measured value. The valence edge of amorphous HfO₂ is its bulk's, at the layer's middle in the clean stack, in each functional's own bands, and a crystal's includes spin–orbit coupling. Its distance from this cell's last filled level is our DFT code's, with r²SCAN's for PBEsol. A measurement from the Fermi level is higher by that level's height over the edge. Against measurements, this study's HSE06 values (r²SCAN's at metals) were off on average by 0.32 eV (28.4%) in 55 shifts of atoms at interfaces or defects (with the right sign in 50 of the 51 of 0.3 eV or more), 0.33 eV (12.1%) in 16 shifts between layers (with the right sign in 16 of the 16 of 0.3 eV or more) and 0.42 eV (42% of a typical shift of 1 eV) in 38 lines counted from another element's or from a metal's Fermi level. Our marks are 25% with nine right signs in ten for each of the first two groups, and 0.5 eV for the third. By those, the first misses. Without GeO₂'s values, whose miss led us to change Ge's PAW file, the first group was 0.29 eV (26.6%) off, and the first misses. 49 more measured values have no calculated one. A measured peak's assignment to a bonding is itself often inferred, and some were measured on another shell, as Ga's and Ge's 3d. Of the shifts in the first two groups, O's 12 were 0.50 eV (32.1%) off. As a test of the frozen core, HSE06's shifts between gas molecules were set against all-electron ΔSCF in PySCF: O 1s was, on average over 15 shifts, 0.02 eV (1%) off. Each value is a layer's mean, in one small model, and atoms of one bonding differ by a few tenths of an eV in a glass. The core is frozen but for the hole."}, {"for": ["50% (amorphous SiO₂, in a stack of amorphous Hf₀.₅Zr₀.₅O₂ on amorphous SiO₂)"], "about": "XPS binding energies by ΔSCF in VASP 6.6.1, with plane waves to 420 eV and PAW potentials, in the screened hybrid HSE06, the meta-GGA r²SCAN and the GGA PBEsol, each self-consistent. A binding energy is the total energy with one core electron taken from one atom, less the ground state's, with the atoms held. The valence electrons relax about the hole. The hole is spherical and has no spin, and the other core electrons are frozen, so there are no multiplets, spin–orbit splittings, satellites or widths. The structures were relaxed beforehand in our DFT code's HSE06. The runs have the one k-point (¼, ¼, ¼). The electron leaves the cell, and the hole's periodic images are removed by this study's own solution of Komsa and Pasquarello's model, with the layers' calculated optical permittivities. That leaves a lone hole at its nearest interface, with the thick layer on each side going on for ever, and with any layer of under 8.5 Å between them as it is. No layer has free carriers. Each binding energy is calculated as a difference from the same line in a gas, and put on an absolute scale by the measured O 1s at 539.9 eV in H₂O (as given in Huang, J. Chem. Theory Comput., 20, 7990, 2024). A shift uses no measured value. The valence edge of amorphous Hf₀.₅Zr₀.₅O₂ is its bulk's, at the layer's middle in the clean stack, in each functional's own bands, and a crystal's includes spin–orbit coupling. Its distance from this cell's last filled level is our DFT code's, with r²SCAN's for PBEsol. A measurement from the Fermi level is higher by that level's height over the edge. Against measurements, this study's HSE06 values (r²SCAN's at metals) were off on average by 0.32 eV (28.4%) in 55 shifts of atoms at interfaces or defects (with the right sign in 50 of the 51 of 0.3 eV or more), 0.33 eV (12.1%) in 16 shifts between layers (with the right sign in 16 of the 16 of 0.3 eV or more) and 0.42 eV (42% of a typical shift of 1 eV) in 38 lines counted from another element's or from a metal's Fermi level. Our marks are 25% with nine right signs in ten for each of the first two groups, and 0.5 eV for the third. By those, the first misses. Without GeO₂'s values, whose miss led us to change Ge's PAW file, the first group was 0.29 eV (26.6%) off, and the first misses. 49 more measured values have no calculated one. A measured peak's assignment to a bonding is itself often inferred, and some were measured on another shell, as Ga's and Ge's 3d. Of the shifts in the first two groups, O's 12 were 0.50 eV (32.1%) off. As a test of the frozen core, HSE06's shifts between gas molecules were set against all-electron ΔSCF in PySCF: O 1s was, on average over 15 shifts, 0.02 eV (1%) off. Each value is a layer's mean, in one small model, and atoms of one bonding differ by a few tenths of an eV in a glass. The core is frozen but for the hole."}, {"for": ["100% (amorphous SiO₂, in a stack of amorphous ZrO₂ on amorphous SiO₂)"], "about": "XPS binding energies by ΔSCF in VASP 6.6.1, with plane waves to 420 eV and PAW potentials, in the screened hybrid HSE06, the meta-GGA r²SCAN and the GGA PBEsol, each self-consistent. A binding energy is the total energy with one core electron taken from one atom, less the ground state's, with the atoms held. The valence electrons relax about the hole. The hole is spherical and has no spin, and the other core electrons are frozen, so there are no multiplets, spin–orbit splittings, satellites or widths. The structures were relaxed beforehand in our DFT code's HSE06. The runs have the one k-point (¼, ¼, ¼). The electron leaves the cell, and the hole's periodic images are removed by this study's own solution of Komsa and Pasquarello's model, with the layers' calculated optical permittivities. That leaves a lone hole at its nearest interface, with the thick layer on each side going on for ever, and with any layer of under 8.5 Å between them as it is. No layer has free carriers. Each binding energy is calculated as a difference from the same line in a gas, and put on an absolute scale by the measured O 1s at 539.9 eV in H₂O (as given in Huang, J. Chem. Theory Comput., 20, 7990, 2024). A shift uses no measured value. The valence edge of amorphous ZrO₂ is its bulk's, at the layer's middle in the clean stack, in each functional's own bands, and a crystal's includes spin–orbit coupling. Its distance from this cell's last filled level is our DFT code's, with r²SCAN's for PBEsol. A measurement from the Fermi level is higher by that level's height over the edge. Against measurements, this study's HSE06 values (r²SCAN's at metals) were off on average by 0.32 eV (28.4%) in 55 shifts of atoms at interfaces or defects (with the right sign in 50 of the 51 of 0.3 eV or more), 0.33 eV (12.1%) in 16 shifts between layers (with the right sign in 16 of the 16 of 0.3 eV or more) and 0.42 eV (42% of a typical shift of 1 eV) in 38 lines counted from another element's or from a metal's Fermi level. Our marks are 25% with nine right signs in ten for each of the first two groups, and 0.5 eV for the third. By those, the first misses. Without GeO₂'s values, whose miss led us to change Ge's PAW file, the first group was 0.29 eV (26.6%) off, and the first misses. 49 more measured values have no calculated one. A measured peak's assignment to a bonding is itself often inferred, and some were measured on another shell, as Ga's and Ge's 3d. Of the shifts in the first two groups, O's 12 were 0.50 eV (32.1%) off. As a test of the frozen core, HSE06's shifts between gas molecules were set against all-electron ΔSCF in PySCF: O 1s was, on average over 15 shifts, 0.02 eV (1%) off. Each value is a layer's mean, in one small model, and atoms of one bonding differ by a few tenths of an eV in a glass. The core is frozen but for the hole."}], "members": [{"member": "0% (amorphous SiO₂, in a stack of amorphous HfO₂ on amorphous SiO₂)", "note": "In our DFT code's HSE06 its barrier for holes from amorphous HfO₂ into amorphous SiO₂, as a mean over its interfaces, is 0.37 eV (36%) under the median of 2 laboratories' measurements.", "HSE06": 529.28, "r²SCAN": 530.08, "PBEsol": 530.39}, {"member": "50% (amorphous SiO₂, in a stack of amorphous Hf₀.₅Zr₀.₅O₂ on amorphous SiO₂)", "HSE06": 529.26, "r²SCAN": 530.05, "PBEsol": 530.36}, {"member": "100% (amorphous SiO₂, in a stack of amorphous ZrO₂ on amorphous SiO₂)", "HSE06": 529.24, "r²SCAN": 530.02, "PBEsol": 530.33}], "agreement": {"margin": 0.1, "all methods": {"on_each_member's_sign": {"agree": 3, "disagree": 0}, "on_each_pair's_order": {"agree": 0, "disagree": 0, "too_close_to_tell": 3}}, "r²SCAN against HSE06": {"on_each_member's_sign": {"agree": 3, "disagree": 0}, "on_each_pair's_order": {"agree": 0, "disagree": 0, "too_close_to_tell": 3}, "mean_difference": 0.79, "mean_absolute_difference_as_percent_of_the_mean_size": 0.1, "mean_absolute_difference_in_changes_between_members_as_percent_of_their_mean_size": null}, "PBEsol against HSE06": {"on_each_member's_sign": {"agree": 3, "disagree": 0}, "on_each_pair's_order": {"agree": 0, "disagree": 0, "too_close_to_tell": 3}, "mean_difference": 1.1, "mean_absolute_difference_as_percent_of_the_mean_size": 0.2, "mean_absolute_difference_in_changes_between_members_as_percent_of_their_mean_size": null}}}, {"quantity": "the mean Si 2p binding energy from the valence edge of the first layer, in eV, in layer 2", "methods_and_checks": [{"for": ["0% (amorphous SiO₂, in a stack of amorphous HfO₂ on amorphous SiO₂)"], "about": "XPS binding energies by ΔSCF in VASP 6.6.1, with plane waves to 420 eV and PAW potentials, in the screened hybrid HSE06, the meta-GGA r²SCAN and the GGA PBEsol, each self-consistent. A binding energy is the total energy with one core electron taken from one atom, less the ground state's, with the atoms held. The valence electrons relax about the hole. The hole is spherical and has no spin, and the other core electrons are frozen, so there are no multiplets, spin–orbit splittings, satellites or widths. The structures were relaxed beforehand in our DFT code's HSE06. The runs have the one k-point (¼, ¼, ¼). The electron leaves the cell, and the hole's periodic images are removed by this study's own solution of Komsa and Pasquarello's model, with the layers' calculated optical permittivities. That leaves a lone hole at its nearest interface, with the thick layer on each side going on for ever, and with any layer of under 8.5 Å between them as it is. No layer has free carriers. Each binding energy is calculated as a difference from the same line in a gas, and put on an absolute scale by the measured Si 2p at 107.3 eV in SiH₄ (as given in Ozaki, arXiv:1607.05544, 2016). A shift uses no measured value. The valence edge of amorphous HfO₂ is its bulk's, at the layer's middle in the clean stack, in each functional's own bands, and a crystal's includes spin–orbit coupling. Its distance from this cell's last filled level is our DFT code's, with r²SCAN's for PBEsol. A measurement from the Fermi level is higher by that level's height over the edge. Against measurements, this study's HSE06 values (r²SCAN's at metals) were off on average by 0.32 eV (28.4%) in 55 shifts of atoms at interfaces or defects (with the right sign in 50 of the 51 of 0.3 eV or more), 0.33 eV (12.1%) in 16 shifts between layers (with the right sign in 16 of the 16 of 0.3 eV or more) and 0.42 eV (42% of a typical shift of 1 eV) in 38 lines counted from another element's or from a metal's Fermi level. Our marks are 25% with nine right signs in ten for each of the first two groups, and 0.5 eV for the third. By those, the first misses. Without GeO₂'s values, whose miss led us to change Ge's PAW file, the first group was 0.29 eV (26.6%) off, and the first misses. 49 more measured values have no calculated one. A measured peak's assignment to a bonding is itself often inferred, and some were measured on another shell, as Ga's and Ge's 3d. Of the shifts in the first two groups, Si's 36 were 0.20 eV (10.8%) off. As a test of the frozen core, HSE06's shifts between gas molecules were set against all-electron ΔSCF in PySCF: Si 2p was, on average over 5 shifts, 0.26 eV (12%) too large. Each value is a layer's mean, in one small model, and atoms of one bonding differ by a few tenths of an eV in a glass. The core is frozen but for the hole."}, {"for": ["50% (amorphous SiO₂, in a stack of amorphous Hf₀.₅Zr₀.₅O₂ on amorphous SiO₂)"], "about": "XPS binding energies by ΔSCF in VASP 6.6.1, with plane waves to 420 eV and PAW potentials, in the screened hybrid HSE06, the meta-GGA r²SCAN and the GGA PBEsol, each self-consistent. A binding energy is the total energy with one core electron taken from one atom, less the ground state's, with the atoms held. The valence electrons relax about the hole. The hole is spherical and has no spin, and the other core electrons are frozen, so there are no multiplets, spin–orbit splittings, satellites or widths. The structures were relaxed beforehand in our DFT code's HSE06. The runs have the one k-point (¼, ¼, ¼). The electron leaves the cell, and the hole's periodic images are removed by this study's own solution of Komsa and Pasquarello's model, with the layers' calculated optical permittivities. That leaves a lone hole at its nearest interface, with the thick layer on each side going on for ever, and with any layer of under 8.5 Å between them as it is. No layer has free carriers. Each binding energy is calculated as a difference from the same line in a gas, and put on an absolute scale by the measured Si 2p at 107.3 eV in SiH₄ (as given in Ozaki, arXiv:1607.05544, 2016). A shift uses no measured value. The valence edge of amorphous Hf₀.₅Zr₀.₅O₂ is its bulk's, at the layer's middle in the clean stack, in each functional's own bands, and a crystal's includes spin–orbit coupling. Its distance from this cell's last filled level is our DFT code's, with r²SCAN's for PBEsol. A measurement from the Fermi level is higher by that level's height over the edge. Against measurements, this study's HSE06 values (r²SCAN's at metals) were off on average by 0.32 eV (28.4%) in 55 shifts of atoms at interfaces or defects (with the right sign in 50 of the 51 of 0.3 eV or more), 0.33 eV (12.1%) in 16 shifts between layers (with the right sign in 16 of the 16 of 0.3 eV or more) and 0.42 eV (42% of a typical shift of 1 eV) in 38 lines counted from another element's or from a metal's Fermi level. Our marks are 25% with nine right signs in ten for each of the first two groups, and 0.5 eV for the third. By those, the first misses. Without GeO₂'s values, whose miss led us to change Ge's PAW file, the first group was 0.29 eV (26.6%) off, and the first misses. 49 more measured values have no calculated one. A measured peak's assignment to a bonding is itself often inferred, and some were measured on another shell, as Ga's and Ge's 3d. Of the shifts in the first two groups, Si's 36 were 0.20 eV (10.8%) off. As a test of the frozen core, HSE06's shifts between gas molecules were set against all-electron ΔSCF in PySCF: Si 2p was, on average over 5 shifts, 0.26 eV (12%) too large. Each value is a layer's mean, in one small model, and atoms of one bonding differ by a few tenths of an eV in a glass. The core is frozen but for the hole."}, {"for": ["100% (amorphous SiO₂, in a stack of amorphous ZrO₂ on amorphous SiO₂)"], "about": "XPS binding energies by ΔSCF in VASP 6.6.1, with plane waves to 420 eV and PAW potentials, in the screened hybrid HSE06, the meta-GGA r²SCAN and the GGA PBEsol, each self-consistent. A binding energy is the total energy with one core electron taken from one atom, less the ground state's, with the atoms held. The valence electrons relax about the hole. The hole is spherical and has no spin, and the other core electrons are frozen, so there are no multiplets, spin–orbit splittings, satellites or widths. The structures were relaxed beforehand in our DFT code's HSE06. The runs have the one k-point (¼, ¼, ¼). The electron leaves the cell, and the hole's periodic images are removed by this study's own solution of Komsa and Pasquarello's model, with the layers' calculated optical permittivities. That leaves a lone hole at its nearest interface, with the thick layer on each side going on for ever, and with any layer of under 8.5 Å between them as it is. No layer has free carriers. Each binding energy is calculated as a difference from the same line in a gas, and put on an absolute scale by the measured Si 2p at 107.3 eV in SiH₄ (as given in Ozaki, arXiv:1607.05544, 2016). A shift uses no measured value. The valence edge of amorphous ZrO₂ is its bulk's, at the layer's middle in the clean stack, in each functional's own bands, and a crystal's includes spin–orbit coupling. Its distance from this cell's last filled level is our DFT code's, with r²SCAN's for PBEsol. A measurement from the Fermi level is higher by that level's height over the edge. Against measurements, this study's HSE06 values (r²SCAN's at metals) were off on average by 0.32 eV (28.4%) in 55 shifts of atoms at interfaces or defects (with the right sign in 50 of the 51 of 0.3 eV or more), 0.33 eV (12.1%) in 16 shifts between layers (with the right sign in 16 of the 16 of 0.3 eV or more) and 0.42 eV (42% of a typical shift of 1 eV) in 38 lines counted from another element's or from a metal's Fermi level. Our marks are 25% with nine right signs in ten for each of the first two groups, and 0.5 eV for the third. By those, the first misses. Without GeO₂'s values, whose miss led us to change Ge's PAW file, the first group was 0.29 eV (26.6%) off, and the first misses. 49 more measured values have no calculated one. A measured peak's assignment to a bonding is itself often inferred, and some were measured on another shell, as Ga's and Ge's 3d. Of the shifts in the first two groups, Si's 36 were 0.20 eV (10.8%) off. As a test of the frozen core, HSE06's shifts between gas molecules were set against all-electron ΔSCF in PySCF: Si 2p was, on average over 5 shifts, 0.26 eV (12%) too large. Each value is a layer's mean, in one small model, and atoms of one bonding differ by a few tenths of an eV in a glass. The core is frozen but for the hole."}], "members": [{"member": "0% (amorphous SiO₂, in a stack of amorphous HfO₂ on amorphous SiO₂)", "note": "In our DFT code's HSE06 its barrier for holes from amorphous HfO₂ into amorphous SiO₂, as a mean over its interfaces, is 0.37 eV (36%) under the median of 2 laboratories' measurements.", "HSE06": 100.16, "r²SCAN": 100.88, "PBEsol": 100.97}, {"member": "50% (amorphous SiO₂, in a stack of amorphous Hf₀.₅Zr₀.₅O₂ on amorphous SiO₂)", "HSE06": 100.14, "r²SCAN": 100.86, "PBEsol": 100.94}, {"member": "100% (amorphous SiO₂, in a stack of amorphous ZrO₂ on amorphous SiO₂)", "HSE06": 100.13, "r²SCAN": 100.83, "PBEsol": 100.92}], "agreement": {"margin": 0.1, "all methods": {"on_each_member's_sign": {"agree": 3, "disagree": 0}, "on_each_pair's_order": {"agree": 0, "disagree": 0, "too_close_to_tell": 3}}, "r²SCAN against HSE06": {"on_each_member's_sign": {"agree": 3, "disagree": 0}, "on_each_pair's_order": {"agree": 0, "disagree": 0, "too_close_to_tell": 3}, "mean_difference": 0.713, "mean_absolute_difference_as_percent_of_the_mean_size": 0.7, "mean_absolute_difference_in_changes_between_members_as_percent_of_their_mean_size": null}, "PBEsol against HSE06": {"on_each_member's_sign": {"agree": 3, "disagree": 0}, "on_each_pair's_order": {"agree": 0, "disagree": 0, "too_close_to_tell": 3}, "mean_difference": 0.8, "mean_absolute_difference_as_percent_of_the_mean_size": 0.8, "mean_absolute_difference_in_changes_between_members_as_percent_of_their_mean_size": null}}}, {"quantity": "the mean Zr 3d binding energy from the valence edge of the first layer, less that of gaseous ZrF₄ from the vacuum, in eV, in layer 1", "methods_and_checks": [{"for": ["50% (amorphous Hf₀.₅Zr₀.₅O₂, in a stack of amorphous Hf₀.₅Zr₀.₅O₂ on amorphous SiO₂)"], "about": "XPS binding energies by ΔSCF in VASP 6.6.1, with plane waves to 420 eV and PAW potentials, in the screened hybrid HSE06, the meta-GGA r²SCAN and the GGA PBEsol, each self-consistent. A binding energy is the total energy with one core electron taken from one atom, less the ground state's, with the atoms held. The valence electrons relax about the hole. The hole is spherical and has no spin, and the other core electrons are frozen, so there are no multiplets, spin–orbit splittings, satellites or widths. The structures were relaxed beforehand in our DFT code's HSE06. The runs have the one k-point (¼, ¼, ¼). The electron leaves the cell, and the hole's periodic images are removed by this study's own solution of Komsa and Pasquarello's model, with the layers' calculated optical permittivities. That leaves a lone hole at its nearest interface, with the thick layer on each side going on for ever, and with any layer of under 8.5 Å between them as it is. No layer has free carriers. Each binding energy is calculated as a difference from the same line in a gas. A shift uses no measured value. The valence edge of amorphous Hf₀.₅Zr₀.₅O₂ is its bulk's, at the layer's middle in the clean stack, in each functional's own bands, and a crystal's includes spin–orbit coupling. Its distance from this cell's last filled level is our DFT code's, with r²SCAN's for PBEsol. A measurement from the Fermi level is higher by that level's height over the edge. Against measurements, this study's HSE06 values (r²SCAN's at metals) were off on average by 0.32 eV (28.4%) in 55 shifts of atoms at interfaces or defects (with the right sign in 50 of the 51 of 0.3 eV or more), 0.33 eV (12.1%) in 16 shifts between layers (with the right sign in 16 of the 16 of 0.3 eV or more) and 0.42 eV (42% of a typical shift of 1 eV) in 38 lines counted from another element's or from a metal's Fermi level. Our marks are 25% with nine right signs in ten for each of the first two groups, and 0.5 eV for the third. By those, the first misses. Without GeO₂'s values, whose miss led us to change Ge's PAW file, the first group was 0.29 eV (26.6%) off, and the first misses. 49 more measured values have no calculated one. A measured peak's assignment to a bonding is itself often inferred, and some were measured on another shell, as Ga's and Ge's 3d. As a test of the frozen core, HSE06's shifts between gas molecules were set against all-electron ΔSCF in PySCF: Zr 3d was, in one shift, 0.09 eV (4%) too large. Each value is a layer's mean, in one small model, and atoms of one bonding differ by a few tenths of an eV in a glass. The core is frozen but for the hole."}, {"for": ["100% (amorphous ZrO₂, in a stack of amorphous ZrO₂ on amorphous SiO₂)"], "about": "XPS binding energies by ΔSCF in VASP 6.6.1, with plane waves to 420 eV and PAW potentials, in the screened hybrid HSE06, the meta-GGA r²SCAN and the GGA PBEsol, each self-consistent. A binding energy is the total energy with one core electron taken from one atom, less the ground state's, with the atoms held. The valence electrons relax about the hole. The hole is spherical and has no spin, and the other core electrons are frozen, so there are no multiplets, spin–orbit splittings, satellites or widths. The structures were relaxed beforehand in our DFT code's HSE06. The runs have the one k-point (¼, ¼, ¼). The electron leaves the cell, and the hole's periodic images are removed by this study's own solution of Komsa and Pasquarello's model, with the layers' calculated optical permittivities. That leaves a lone hole at its nearest interface, with the thick layer on each side going on for ever, and with any layer of under 8.5 Å between them as it is. No layer has free carriers. Each binding energy is calculated as a difference from the same line in a gas. A shift uses no measured value. The valence edge of amorphous ZrO₂ is its bulk's, at the layer's middle in the clean stack, in each functional's own bands, and a crystal's includes spin–orbit coupling. Its distance from this cell's last filled level is our DFT code's, with r²SCAN's for PBEsol. A measurement from the Fermi level is higher by that level's height over the edge. Against measurements, this study's HSE06 values (r²SCAN's at metals) were off on average by 0.32 eV (28.4%) in 55 shifts of atoms at interfaces or defects (with the right sign in 50 of the 51 of 0.3 eV or more), 0.33 eV (12.1%) in 16 shifts between layers (with the right sign in 16 of the 16 of 0.3 eV or more) and 0.42 eV (42% of a typical shift of 1 eV) in 38 lines counted from another element's or from a metal's Fermi level. Our marks are 25% with nine right signs in ten for each of the first two groups, and 0.5 eV for the third. By those, the first misses. Without GeO₂'s values, whose miss led us to change Ge's PAW file, the first group was 0.29 eV (26.6%) off, and the first misses. 49 more measured values have no calculated one. A measured peak's assignment to a bonding is itself often inferred, and some were measured on another shell, as Ga's and Ge's 3d. As a test of the frozen core, HSE06's shifts between gas molecules were set against all-electron ΔSCF in PySCF: Zr 3d was, in one shift, 0.09 eV (4%) too large. Each value is a layer's mean, in one small model, and atoms of one bonding differ by a few tenths of an eV in a glass. The core is frozen but for the hole."}], "members": [{"member": "50% (amorphous Hf₀.₅Zr₀.₅O₂, in a stack of amorphous Hf₀.₅Zr₀.₅O₂ on amorphous SiO₂)", "HSE06": -11.94, "r²SCAN": -11.13, "PBEsol": -10.84}, {"member": "100% (amorphous ZrO₂, in a stack of amorphous ZrO₂ on amorphous SiO₂)", "HSE06": -11.93, "r²SCAN": -11.14, "PBEsol": -10.85}], "agreement": {"margin": 0.1, "all methods": {"on_each_member's_sign": {"agree": 2, "disagree": 0}, "on_each_pair's_order": {"agree": 0, "disagree": 0, "too_close_to_tell": 1}}, "r²SCAN against HSE06": {"on_each_member's_sign": {"agree": 2, "disagree": 0}, "on_each_pair's_order": {"agree": 0, "disagree": 0, "too_close_to_tell": 1}, "mean_difference": 0.8, "mean_absolute_difference_as_percent_of_the_mean_size": 6.7, "mean_absolute_difference_in_changes_between_members_as_percent_of_their_mean_size": null}, "PBEsol against HSE06": {"on_each_member's_sign": {"agree": 2, "disagree": 0}, "on_each_pair's_order": {"agree": 0, "disagree": 0, "too_close_to_tell": 1}, "mean_difference": 1.09, "mean_absolute_difference_as_percent_of_the_mean_size": 9.1, "mean_absolute_difference_in_changes_between_members_as_percent_of_their_mean_size": null}}}]}